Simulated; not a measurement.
{"material": "amorphous Ca₄₀Al₃₃Si₂₇ oxide", "nominal_atomic_percent": {"Al": 13.55, "Ca": 16.43, "O": 58.93, "Si": 11.09}, "how_its_cells_were_made": "The learned potential PET-MAD-S 1.6 cooled 6 melts of about 100 atoms (starting temperature 3300 to 4000 K) at 73 to 88 K/ps, with its pressure corrected to DFT's, to 45% of their starting temperature, and then to 300 K in a few ps. VASP, in r²SCAN+rVV10 without spin, then relaxed each glass's atoms and volume at 0 K. Springs kept the hot anions from pairing. So fast a quench leaves more disorder than a real glass has, and the composition may really crystallise or unmix.", "cell": "Number 3 of 6. One cell's values scatter about the glass's.", "atoms_in_the_cell": {"Al": 14, "Ca": 17, "O": 60, "Si": 11}, "structure": {"method": "A learned potential's quench, last relaxed in r²SCAN+rVV10 by our DFT code.", "cubic_cell_side_angstrom": 11.086, "positions_angstrom": {"Al": [[10.16, 0.29, 8.36], [9.5, 2.77, 10.27], [0.12, 8.8, 9.99], [5.73, 1.08, 7.42], [8.71, 10.93, 11.03], [5.82, 7.49, 3.89], [7.08, 3.21, 0.84], [7.88, 5.99, 1.94], [3.07, 7.27, 8.58], [1.03, 9.0, 7.39], [9.6, 3.39, 2.18], [8.82, 7.68, 10.58], [4.09, 7.16, 1.41], [3.52, 5.09, 10.65]], "Ca": [[10.66, 3.05, 6.17], [0.36, 5.68, 8.97], [4.17, 9.16, 6.27], [0.36, 6.3, 1.62], [3.95, 3.57, 8.12], [3.83, 2.38, 5.07], [9.21, 9.26, 2.31], [0.55, 0.97, 0.88], [8.77, 5.0, 4.58], [7.77, 1.33, 4.07], [0.71, 9.81, 4.5], [1.93, 5.15, 5.36], [7.36, 6.84, 7.42], [5.65, 8.97, 10.17], [3.01, 11.05, 9.05], [6.32, 5.26, 9.98], [5.59, 4.49, 3.22]], "O": [[5.83, 2.05, 0.81], [9.51, 0.14, 1.44], [4.58, 3.88, 10.11], [4.57, 6.48, 11.0], [3.13, 6.91, 6.76], [8.94, 11.04, 7.24], [7.94, 2.85, 2.36], [8.39, 7.45, 1.18], [4.6, 6.56, 2.95], [8.99, 7.24, 5.33], [2.44, 4.76, 0.9], [0.1, 9.98, 8.58], [2.6, 5.73, 9.3], [4.0, 8.76, 8.63], [4.03, 1.23, 7.32], [9.45, 5.16, 2.3], [7.27, 4.91, 6.29], [10.34, 2.86, 3.71], [7.56, 8.99, 6.46], [1.53, 2.71, 4.95], [6.44, 10.72, 8.28], [5.15, 0.07, 2.24], [4.88, 8.74, 1.36], [3.63, 3.6, 3.16], [6.1, 2.89, 4.86], [10.76, 5.4, 5.86], [1.45, 2.69, 2.23], [1.37, 7.94, 8.77], [10.32, 2.88, 0.71], [6.34, 2.71, 7.52], [1.12, 9.68, 0.14], [7.25, 8.66, 3.83], [2.1, 9.93, 6.44], [4.65, 9.11, 3.98], [1.44, 5.16, 3.21], [10.64, 3.49, 9.15], [7.13, 6.15, 3.52], [6.6, 0.33, 5.95], [5.48, 7.11, 5.64], [0.65, 0.6, 3.41], [10.58, 7.16, 10.56], [0.37, 8.61, 2.47], [9.42, 9.81, 4.57], [9.46, 1.0, 9.85], [9.39, 9.38, 10.43], [7.42, 7.33, 9.63], [0.26, 8.04, 6.12], [7.93, 3.42, 10.41], [1.63, 3.62, 7.69], [6.98, 10.76, 0.23], [2.35, 7.56, 1.22], [4.1, 4.64, 5.92], [0.11, 1.48, 7.65], [4.49, 11.05, 10.69], [5.22, 5.95, 8.0], [1.58, 1.7, 9.8], [8.49, 2.75, 5.74], [9.71, 6.78, 7.84], [2.71, 9.94, 2.34], [6.72, 4.91, 1.16]], "Si": [[8.33, 8.74, 5.0], [0.76, 2.16, 3.63], [1.65, 8.98, 1.53], [4.57, 6.07, 6.53], [5.59, 0.49, 0.66], [0.86, 2.56, 8.65], [7.47, 10.52, 7.03], [10.26, 6.87, 6.35], [7.02, 3.33, 6.16], [2.33, 4.09, 2.37], [4.37, 9.75, 2.52]]}}, "density": {"method": "The volume that VASP's r²SCAN+rVV10 gave after the learned potential's quench.", "known_error": "It was 4% from the measured density (root mean square) in 45 oxide glasses and dense films.", "g_per_cm3": 2.84}, "thermal_conductivity": {"method": "Calculated by the harmonic theory of Allen and Feldman, in r²SCAN+rVV10 without spin, by our plane-wave PAW DFT code. That relaxed the cell's atoms again at its volume, to 0.003 eV/Å, and found its force constants by perturbation theory, at 500 eV and Γ. They were interpolated to 4×4×4 wavevectors, with the long-ranged forces of the Born charges. A mode's diffusivity sums its couplings to the others by the heat flux, and we gave that sum's delta function a Gaussian's standard deviation of 1.2 meV, which is four spacings of the lower half of the modes. The modes have Bose–Einstein statistics, and the structure is frozen at every temperature. Anharmonicity, the long free paths of sound waves, any electrons' heat and a film's interfaces are left out.", "known_error": "It usually reads low, and it failed its check on films. For about 55 bulk oxide glasses at room temperature, it gave a median 0.8 of the measured value, and 0.65 to 1.1 for eight in ten. About a quarter of those were measured as diffusivities, which we multiplied by our own heat capacities. For 19 oxide and nitride films the median was 0.8 too, but that range was 0.5 to 1.6, and it predicted the changes between one laboratory's films no better than assuming none. In–Zn and In–Ga–Zn oxides read 0.45 to 0.75, and no oxide of Hf or Zr could be checked. Other temperatures are nearly unchecked, and the cold values can be much lower still, as Si₃N₄'s was at 100 K.", "at_300_k_w_per_m_k": 0.879, "along_x_y_and_z_at_300_k_w_per_m_k": [0.929, 0.835, 0.872], "by_temperature_w_per_m_k": {"100 K": 0.462, "150 K": 0.637, "200 K": 0.75, "250 K": 0.825, "300 K": 0.879, "400 K": 0.946, "500 K": 0.986, "600 K": 1.01}}, "dielectric_response": {"method": "Perturbation theory in r²SCAN+rVV10 by our DFT code, on a shifted 2×2×2 mesh, with the ions' part from the harmonic modes at Γ. One soft mode can dominate that part in a cell.", "known_error": "These weren't themselves checked against measurements. In 356 oxide cells both constants were a median 2% above those of a method in VASP, whose static constant erred by about 25% against measured oxides. That one was 1.6 to 1.8 times too high for five of nine films with much La or Zr, and only 0.4 to 0.6 of the four highest measured constants, those of Nb₂O₅, SrTa₂O₆, LaLuO₃ and a bismuth borate.", "electronic_dielectric_constant": 2.72, "static_dielectric_constant": 8.58, "mean_born_charges_e": {"Al": 2.56, "Ca": 2.35, "O": -1.8, "Si": 2.95}}, "run_times": ["r²SCAN+rVV10 relaxation, perturbation theory with a field and Allen–Feldman sums in our DFT code (102 atoms): 557 s on 16 vCPUs (AMD EPYC)."]}